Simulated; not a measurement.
{"formula": "MgAu8Zn2", "space_group": "C2/m", "property": "Bader charges", "method": {"name": "r²SCAN, with Bader's analysis of the density", "program": "our DFT code", "known_error": "In our tests on over 100 crystals, our DFT code's and VASP's mean charges of an element differed by 0.01 e in the median, and by about 0.3 e at most, in perchlorates, where our DFT code's match a calculation with all the electrons."}, "notes": ["Sites are numbered by element in the order of the structure's list, and are given only where an element's atoms differ by 0.05 e or more.", "A Bader charge is not an oxidation state: in a salt it's usually smaller, and in an alloy it also counts how the atoms share the space.", "Our own script averages the atoms' charges, and gives any maximum of the density on a bond between two like atoms of a non-metal or metalloid to those atoms.", "Electrons between the atoms, as in an electride, count as an atom's unless the density has a maximum there.", "The values leave out spin–orbit coupling."], "structure": {"cell": {"a": 14.537, "b": 4.084, "c": 6.636, "beta": 110.02}, "sites": [["Mg", "2a", 0, 0, 0], ["Au", "4i", 0.1042, 0, 0.4577], ["Au", "4i", 0.1771, 0, 0.9222], ["Au", "4i", 0.3508, 0, 0.7899], ["Au", "4i", 0.46, 0, 0.2687], ["Zn", "4i", 0.283, 0, 0.3439]], "relaxed_in": "r²SCAN", "starting_structure": "a calculated one from the Alexandria database"}, "values": {"mean_charges_e": {"Mg": 1.66, "Au": -0.38, "Zn": 0.67}, "charges_of_unlike_sites_e": {"Au1": -0.37, "Au2": -0.35, "Au3": -0.43, "Au4": -0.36}, "mean_basin_volumes_Å3": {"Mg": 5.6, "Au": 19.6, "Zn": 11.2}}, "ground_state": {"method": "r²SCAN", "program": "our DFT code", "energy_above_hull_meV_per_atom": 3, "magnetic_order": "none"}, "run_times": {"this_property": ["Our DFT code, r²SCAN single point with Bader charges (11 atoms, 512 k-points): 19 s on 16 vCPUs (AMD EPYC)."]}}